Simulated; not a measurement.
{"formula": "Dy2CdS4", "space_group": "Fd-3m", "property": "lattice thermal conductivity", "of": {"temperature_K": 600}, "method": {"name": "the phonons' Boltzmann equation with three-phonon, four-phonon and isotope scattering, and wave-like tunnelling between branches, on forces from r²SCAN+rVV10", "program": "Our DFT code, phono3py 4.13 and FourPhonon 1.3, with our own scripts for the force constants", "known_error": "In our test of r²SCAN near 300 K on 44 crystals that are bonded in three dimensions, it lay typically 13% above single crystals' measured values and 50% above polycrystals', and one in ten was off by a factor of 2."}, "notes": ["The crystal is taken as perfectly ordered, and any mixing of its elements on one kind of site, as in a solid solution, would usually lower the conductivity, and greatly if their masses differ widely.", "The conductivity is a mean over directions, for the perfect lattice as it is at 0 K, whether or not that survives to this temperature.", "The force constants were fitted to the forces in 44 randomly displaced supercells, with Born charges found by perturbation theory in our DFT code with r²SCAN.", "The strongest bonds set the cubic forces' share, which says little of a loosely held atom.", "The carriers' medians are weighted by the heat that each mode carries, and that of the free path needn't be the product of the other two. These medians follow whichever modes still carry the heat, so more scattering can raise them.", "Branches are counted from the lowest at each wavevector.", "The phonons' mesh has 729 wavevectors, and a listed mode's share of the heat is that of all its equivalent wavevectors together. The modes nearest Γ also stand for the longer waves that the mesh misses, so their shares, and those of the lowest frequencies, depend on the mesh. The four-phonon rates are sampled at random, so the lifetime and share of a mode that is scattered mostly that way can be far off.", "Tunnelling between branches is in the conductivity, and is left out of the shares of the heat and of the medians.", "The 4f levels of Dy, which scatter phonons and hold heat in a real crystal, are left out.", "Wavevectors q are in the reciprocal axes of the conventional cell.", "Our tests of these vibrations against measurement had no crystal with a partly filled 4f shell in the core.", "The remaining notes are on the crystal's structure and ground state.", "Dy is calculated as trivalent, with its 4f electrons held in the core, so their moment and levels are left out. Its PAW file is pslibrary's, regenerated with an added f projector that was set by agreement with VASP.", "The gap in r²SCAN+rVV10 is typically 20 to 30% too narrow, by our tests."], "values": {"conductivity_W_per_m_K": 2.6, "isotopically_pure_conductivity_W_per_m_K": 2.6, "conductivity_in_100_nm_grains_W_per_m_K": 1.5, "frequency_below_which_heat_is_carried_in_100_nm_grains_cm-1": {"50%": 41, "90%": 115}, "percent_of_heat_by_the_lowest_three_branches_in_100_nm_grains": 60, "lattice_thermal_diffusivity_mm2_per_s": 1.6, "isochoric_heat_capacity_MJ_per_m3_K": 1.62, "heat_carriers": {"median_free_path_nm": 57, "median_speed_km_per_s": 2.0, "median_lifetime_ps": 33, "percent_of_heat_capacity_that_carries_half_the_heat": 0.4}, "frequency_below_which_heat_is_carried_cm-1": {"50%": 27, "90%": 97}, "percent_of_heat_by_frequency_cm-1": {"0 to 20": 24, "20 to 40": 44, "40 to 60": 12, "60 to 80": 6, "80 to 100": 5, "100 to 120": 4, "120 to 140": 2, "over 140": 3}, "percent_of_heat_by_branch": {"1": 26, "2": 31, "3": 19, "4": 1, "5": 2, "6": 7, "7 to 42": 15}, "modes_that_carry_the_most_heat": [{"branch": 3, "at": "q = (1/9, 1/9, 1/9)", "equivalent_wavevectors": 8, "frequency_cm-1": 26, "speed_km_per_s": 4.5, "lifetime_ps": 56, "percent_of_heat": 11.3}, {"branch": 1, "at": "q = (1/9, 1/9, 1/9)", "equivalent_wavevectors": 8, "frequency_cm-1": 11, "speed_km_per_s": 1.9, "lifetime_ps": 170, "percent_of_heat": 5.9}, {"branch": 2, "at": "q = (1/9, 1/9, 1/9)", "equivalent_wavevectors": 8, "frequency_cm-1": 11, "speed_km_per_s": 1.9, "lifetime_ps": 170, "percent_of_heat": 5.9}, {"branch": 2, "at": "q = (2/9, 0, 0)", "equivalent_wavevectors": 6, "frequency_cm-1": 15, "speed_km_per_s": 2.2, "lifetime_ps": 150, "percent_of_heat": 5.2}, {"branch": 1, "at": "q = (2/9, 0, 0)", "equivalent_wavevectors": 6, "frequency_cm-1": 15, "speed_km_per_s": 2.2, "lifetime_ps": 150, "percent_of_heat": 5.2}, {"branch": 3, "at": "q = (2/9, 0, 0)", "equivalent_wavevectors": 6, "frequency_cm-1": 27, "speed_km_per_s": 4.1, "lifetime_ps": 38, "percent_of_heat": 4.5}, {"branch": 2, "at": "q = (2/9, 2/9, 0)", "equivalent_wavevectors": 12, "frequency_cm-1": 22, "speed_km_per_s": 2.2, "lifetime_ps": 62, "percent_of_heat": 3.6}, {"branch": 1, "at": "q = (1/3, 1/9, 1/9)", "equivalent_wavevectors": 24, "frequency_cm-1": 22, "speed_km_per_s": 2.1, "lifetime_ps": 35, "percent_of_heat": 3.5}], "heat_capacity_weighted_anharmonic_linewidth_percent_of_frequency": 3.9, "cubic_forces_at_classical_thermal_displacements_percent_of_harmonic": 29, "four_phonon_percent_of_heat_carrying_phonons_scattering": 20, "tunnelling_percent_of_conductivity": 8}, "structure": {"origin_choice": 2, "cell": {"a": 11.189}, "sites": [["Dy", "16c", 0, 0, 0], ["Cd", "8b", 0.375, 0.375, 0.375], ["S", "32e", 0.2433, 0.2433, 0.2433]], "relaxed_in": "r²SCAN+rVV10", "starting_structure": "a calculated one from the Materials Project"}, "ground_state": {"method": "r²SCAN+rVV10", "program": "our DFT code", "energy_above_hull_meV_per_atom": 16, "magnetic_order_without_4f_moments": "none"}, "notes_on_the_results": {"notes": ["The conductivity would be 25% higher without four-phonon scattering, and unchanged in the relaxation-time approximation.", "Our own correction for the longest sound waves, which phono3py's mesh samples poorly, gives 16% of the conductivity.", "The grains' walls are taken to scatter every phonon. The conductivity in grains includes 0.19 W/(m K) of tunnelling, which was calculated again with the walls' scattering added to the modes' widths.", "Tunnelling isn't calculated again for the mean values without four-phonon scattering and with one isotope of each element, but is held at 0.21 W/(m K).", "By the fitted force constants, the lowest optical mode at Γ is 43 cm⁻¹, with 85% of its kinetic energy on Dy and 15% on S; and the lowest mode of the waves that double the cell, at L, is 35 cm⁻¹, moving the atoms mostly across the wavevector, with 67% of its kinetic energy on Dy, 20% on S and 13% on Cd. Under 40 cm⁻¹ the fit can be off by tens of cm⁻¹, and can hide a weak instability. A mode can be low because its atoms are heavy, so these shares needn't show which atom is held most loosely.", "A separate calculation of its harmonic spectrum, by frozen waves, found no imaginary mode at its own wavevectors."]}, "run_times": {"this_property": ["Drawing of randomly displaced supercells: 1 s on 4 vCPUs (AMD EPYC).", "Our DFT code, r²SCAN+rVV10 single point, 48 runs: from 7 s (42 atoms, 4 k-points) to 39 s (70 atoms, 12 k-points) on 16 vCPUs (AMD EPYC), summing to 13 min.", "Our DFT code, r²SCAN DFPT permittivity and Born charges with their ground state (14 atoms, 4×4×4 k-mesh, 6×6×6 k-mesh for the field's response in a reduced basis): 2.8 min on 16 vCPUs (AMD EPYC).", "phono3py and FourPhonon, phonon Boltzmann transport with three-phonon scattering and randomly sampled four-phonon processes, after a fit of force constants to given forces (14 atoms, 729 three-phonon q-points): 86 s on 16 vCPUs (Intel Xeon).", "Together these used 4.7 vCPU-hours."]}}